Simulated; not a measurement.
{"formula": "Sr3Ti2O5F4", "space_group": "I4/mmm", "property": "electronic permittivity and Born charges", "method": {"name": "HSE06 perturbation theory, with the ions held, on the structure from r²SCAN", "program": "dft", "known_error": "In our tests of HSE06 on 19 crystals without moments, the electronic permittivity was typically 2% from the measured one, and at worst 35% too low."}, "notes": ["Those differ slightly, which adds to the error of any difference between the runs, and can by itself fail a check.", "The indices and the reflectance, at normal incidence, hold well below the gap and above the vibrations, and the polarisability is by Clausius and Mossotti's relation. A single permittivity is a mean over directions, and the single index and the reflectance follow from the mean electronic permittivity. The principal indices are listed lowest first, and the birefringence is their spread.", "Tensors have x along a and y in the plane of a and b, and a Born tensor is that of the atom at its site's listed position, with a row for each direction of the field. An element's sites are numbered in the structure's order.", "The remaining notes are on the crystal's structure and ground state.", "The gap in r²SCAN is typically 20 to 30% too narrow, by our tests."], "caution": "Some of these results are doubtful; see the notes after them.", "values": {"electronic_permittivity": 3.83, "refractive_index": 1.96, "principal_refractive_indices": [1.782, 2.04, 2.04], "birefringence": 0.258, "reflectance_below_the_gap": 0.105, "electronic_polarisability_Å3_per_formula_unit": 20.3, "electronic_permittivity_tensor": [[4.16, 0, 0], [0, 4.16, 0], [0, 0, 3.17]], "born_charges_e": [{"site": "Sr1", "mean": 2.21, "tensor": [[2.49, 0, 0], [0, 2.49, 0], [0, 0, 1.66]]}, {"site": "Sr2", "mean": 2.72, "tensor": [[2.48, 0, 0], [0, 2.48, 0], [0, 0, 3.18]]}, {"site": "Ti", "mean": 6.28, "tensor": [[7.35, 0, 0], [0, 7.35, 0], [0, 0, 4.14]]}, {"site": "O1", "mean": -2.41, "tensor": [[-1.88, 0, 0], [0, -1.88, 0], [0, 0, -3.46]]}, {"site": "O2", "mean": -3.01, "tensor": [[-5.83, 0, 0], [0, -1.88, 0], [0, 0, -1.33]]}, {"site": "F1", "mean": -1.4, "tensor": [[-1.21, 0, 0], [0, -1.21, 0], [0, 0, -1.76]]}, {"site": "F2", "mean": -1.48, "tensor": [[-1.21, 0, 0], [0, -1.21, 0], [0, 0, -2.01]]}]}, "structure": {"cell": {"a": 3.889, "c": 23.202}, "sites": [["Sr", "2a", 0, 0, 0], ["Sr", "4e", 0, 0, 0.186], ["Ti", "4e", 0, 0, 0.4174], ["O", "2b", 0, 0, 0.5], ["O", "8g", 0, 0.5, 0.0845], ["F", "4d", 0, 0.5, 0.25], ["F", "4e", 0, 0, 0.3329]], "relaxed_in": "r²SCAN", "starting_structure": "a calculated one from the Open Quantum Materials Database"}, "ground_state": {"method": "r²SCAN", "program": "dft", "energy_above_hull_meV_per_atom": 53, "magnetic_order": "none"}, "notes_on_the_results": {"notes": ["The field's k-mesh was a little too coarse. So HSE06's response is corrected by two thirds of the change that r²SCAN shows from that mesh to a converged one, since HSE06's electronic permittivity changed by about that share in our tests. Uncorrected, the mean electronic permittivity is 3.80.", "The structure's stability wasn't tested in HSE06. In r²SCAN a vibration at Γ is imaginary, at 165i cm⁻¹."]}, "run_times": {"this_property": ["HSE06 single point (14 atoms, 25 k-points): 9 s on 16 vCPUs (AMD EPYC).", "HSE06 DFPT permittivity and Born charges with their ground state (14 atoms, 25 k-points): 4.0 min on 16 vCPUs (AMD EPYC).", "r²SCAN DFPT permittivity and Born charges with their ground state (14 atoms, 25 k-points): 73 s on 4 vCPUs (AMD EPYC).", "r²SCAN DFPT permittivity and Born charges with their ground state (14 atoms, 100 k-points, further k-points of its own for the field's response): 16 s on 16 vCPUs (AMD EPYC).", "Together these used 75 vCPU-minutes."]}}